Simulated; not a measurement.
{"formula": "Sr2Cu2Sn", "space_group": "C2/c", "property": "orbital make-up of the electronic states", "method": {"name": "r²SCAN, with Löwdin's projections of the states", "program": "our DFT code", "known_error": "In our tests on 61 crystals, our DFT code and VASP agreed within 0.05 eV on a centre and 1 point on a share nine times in ten, but another choice of orbitals often changes a share by 10 to 60% of itself, and typically moves a centre by 0.1 eV, or by 0.3 for an early metal's d and 0.7 for a metal's p."}, "notes": ["Our DFT code projects the states on free atoms' orbitals, made orthogonal by Löwdin's method, and our own script averages over energy, so counts and shares are approximate.", "A shell's centre is the mean energy of the middle 80% of its filled states, over all its element's atoms, and its marks are the means around their 10% and 90% points. Its count includes its share of the bonds, so a formally empty shell has one too.", "Energies are from the Fermi level, and states are counted down to −12 eV, or −17 for Sn 5s and Sn 5p. A shell may have gaps between its marks, so its centre is a mean and needn't be a level. Weight in a distant band can pull a mark far out, and the centre too.", "Densities of states are of both spins, and are converged to about 5%, except beside narrow peaks and in dips. Those at the Fermi level are averaged over about 0.1 eV, so beside a steep edge they take in its tail.", "The rest of the states lies in shells that aren't named, such as most elements' outer s, or in no orbital, as between the atoms. Most metals' empty p shells aren't projected on, so their neighbours' counts and shares take in part of that weight.", "The empty d shell of Sr is projected on for the shares, and not for the counts.", "The d shell of Sr is wide enough to take in part of the neighbours' states, so its weight at the Fermi level can be too high.", "These states are calculated without spin–orbit coupling, which would split Sn 5p."], "structure": {"cell": {"a": 10.222, "b": 5.92, "c": 8.477, "beta": 104.07}, "sites": [["Sr", "8f", 0.149, 0.1438, 0.1493], ["Cu", "8f", 0.1433, 0.3581, 0.4971], ["Sn", "4e", 0, 0.6425, 0.25]], "relaxed_in": "r²SCAN", "starting_structure": "a calculated one from the Alexandria database"}, "values": {"filled_shells": {"Cu 3d": {"electrons_per_atom": 9.8, "centre_eV": -2.97, "lower_mark_eV": -3.4, "upper_mark_eV": -2.4}, "Sn 5s": {"electrons_per_atom": 1.7, "centre_eV": -7.36, "lower_mark_eV": -8.2, "upper_mark_eV": -3.2}, "Sn 5p": {"electrons_per_atom": 4.0, "centre_eV": -2.06, "lower_mark_eV": -4.2, "upper_mark_eV": -0.6}}, "states_at_the_fermi_level_per_eV_per_atom": 0.18, "mean_states_per_eV_per_atom_in_ranges_from_the_fermi_level": {"−1.5 to 0 eV": 0.45, "−0.3 to 0 eV": 0.15, "0 to 0.3 eV": 0.44, "0 to 1.5 eV": 0.55}, "shares_at_the_fermi_level_percent": {"Sr 4d": 51, "Sn 5p": 16, "Cu 3d": 7, "Sn 5s": 1, "the rest": 25}, "states_at_the_fermi_level_per_eV_per_atom_of_its_element": {"Sr 4d": 0.23, "Cu 3d": 0.03, "Sn 5s": 0.01, "Sn 5p": 0.14}}, "ground_state": {"method": "r²SCAN", "program": "our DFT code", "energy_above_hull_meV_per_atom": 123, "magnetic_order": "none"}, "notes_on_the_results": {"notes": ["Within 1.5 eV of the Fermi level the density of states, per eV and atom and averaged over about 0.1 eV, is highest (0.99) at the upper end of that range. Within 1.5 eV of the Fermi level it is lowest (0.13) at −0.10 eV."]}, "run_times": {"this_property": ["Our DFT code, r²SCAN single point with density of states, 2 runs (10 atoms, 245 k-points, 1,352-point k-mesh for the density of states): 30 to 44 s each on 16 vCPUs (AMD EPYC).", "Of these, the runs added for the analysis of the shells (methods run: r²SCAN) used 8.0 vCPU-minutes.", "Of these, the runs added for the analysis of the Fermi level (methods run: r²SCAN) used 12 vCPU-minutes.", "A calculation may also rest on runs that weren't added for it."]}}